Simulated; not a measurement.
{"formula": "K2BaFeO4", "space_group": "I-4", "property": "effective masses", "method": {"name": "r²SCAN+U without spin–orbit coupling or phonons, as the bare bands' conductivity masses, averaged over each edge's carriers at 300 K", "program": "The DFT code and BoltzTraP2 26.3.1"}, "notes": ["A carrier's mass is the harmonic mean over directions.", "The distance to the next band is the least at one k-point, among the states within 0.1 eV of the edge.", "The masses are averaged over magnetic domains.", "The moments are held in their order, which a real crystal may have lost at 300 K. Another order, even of nearly the same energy, can halve or double a heavy mass.", "These masses can depend strongly on the U, and with the same U two codes differed by a quarter in one of our tests. Real carriers in such a crystal may hop as small polarons, which are left out.", "The remaining notes are on the crystal's structure and ground state.", "In our tests on oxides, the gap in r²SCAN with a U missed measured ones by 0.5 eV on average, and was about as often too wide as too narrow.", "r²SCAN+U can choose the wrong magnetic order, or give one to a crystal that really has none."], "caution": "Some of these results are doubtful; see the notes after them.", "values": {"electron_mass_mₑ": 6.0, "electron_masses_by_direction_mₑ": {"in the ab plane": 5.0, "along c": 9.8}, "electron_density_of_states_mass_mₑ": 6.2, "effective_density_of_conduction_states_at_300_K_per_cm3": 3.9e+20, "distance_to_the_next_conduction_band_of_its_spin_eV": 0.59, "hole_mass_mₑ": 22, "hole_masses_by_direction_mₑ": {"in the ab plane": 20, "along c": 28}, "hole_density_of_states_mass_mₑ": 18, "effective_density_of_valence_states_at_300_K_per_cm3": 2e+21, "distance_to_the_next_valence_band_of_its_spin_eV": 0.01}, "structure": {"cell": {"a": 6.196, "c": 7.561}, "sites": [["K", "2a", 0, 0, 0], ["K", "2c", 0, 0.5, 0.25], ["Ba", "2b", 0, 0, 0.5], ["Fe", "2d", 0, 0.5, 0.75], ["O", "8g", 0.1897, 0.3035, 0.6679]], "relaxed_in": "r²SCAN+U (U = 2.5 eV on Fe)", "starting_structure": "a calculated one from the Alexandria database"}, "ground_state": {"method": "r²SCAN+U", "program": "dft", "energy_above_hull_meV_per_atom": 63, "magnetic_order": "antiferromagnetic"}, "notes_on_the_results": {"notes": ["The magnetic cell is twice as large as the crystal's primitive cell. That folds the bands, so the next band can be the same one, brought from another wavevector."], "on_the_method": {"known_error": "We have no test on magnets or on bands as narrow as its electrons' and holes', whose masses depend strongly on the functional and the U, and whose real carriers often hop as small polarons."}}, "run_times": {"this_property": ["r²SCAN+U single point with band energies, 5 runs (16 atoms, 180 k-points, spin-polarised): from 45 s (bands at 1 k-point) to 3.2 min (bands at 320 k-points) on 16 vCPUs (Intel Xeon), summing to 9.4 min.", "BoltzTraP2, band interpolation and Boltzmann transport (16 atoms, 14 bands, 360 irreducible k-points): 4 s on 4 vCPUs (AMD EPYC).", "Together these used 2.5 vCPU-hours."]}}